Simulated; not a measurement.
{"formula": "BaPtSi4", "space_group": "C2/m", "property": "optical response and colour of a metal", "method": {"name": "r²SCAN", "program": "dft", "known_error": "In our tests on 21 metals, its reflectance near 633 nm missed the measured one by 4 percentage points in the median, but by 19 to 28 in copper, TiN and AuAl₂, and in an earlier test by 38 in VN."}, "notes": ["The spectrum is that of independent particles, without local fields or spin–orbit coupling. The free electrons' damping isn't calculated, but taken as 0.1 eV. The transitions between bands are smeared by 0.1 eV, and their lifetimes, which would smooth peaks and dips, are left out.", "A reflectance is a flat surface's at normal incidence, and the colour is that of its mirror reflection in daylight. They and ε are means over polarisations. The film is free-standing and has that mean ε, and the sunlight is AM1.5G. The sphere is far smaller than the wavelength, and a value for a range is a mean over photon energy.", "The lowest plasmon is taken as the first energy at which ε₁ rises through zero with an ε₂ under 2, or under 5 if that zero is sharp. The strongest peak of energy loss can lie far higher. Over 8 eV ε₁ often grazes zero, so the plasmon can be many eV wide, and another zero could have counted. Its energy hasn't been tested against measurement."], "values": {"unscreened_plasma_energy_of_free_electrons_eV": 2.59, "least_unscreened_plasma_energy_over_polarisations_eV": 1.88, "polarisation_of_plasmon_and_onset": "in the direction in which the crystal conducts best", "lowest_plasmon_eV": 13.57, "interband_onset_eV": null, "reflectance_percent": {"450 nm": 51, "550 nm": 53, "633 nm": 53, "650 nm": 53}, "permittivity_at_633_nm": {"ε1": 6.4, "ε2": 23}, "interband_ε2": {"0.5 eV": 22, "0.75 eV": 23, "1 eV": 29, "1.25 eV": 28, "1.5 eV": 26, "2 eV": 23, "3 eV": 16, "5 eV": 9.1}, "colour_CIELAB": {"L*": 78, "a*": 0, "b*": 2, "C*": 2}, "sunlight_absorbed_by_an_opaque_piece_percent": 47, "daylight_through_a_10_nm_film_percent": 21, "width_of_hyperbolic_range_eV": 0.0, "absorption_of_a_small_sphere_in_water_um2_per_um3": {"400 to 700 nm": 12, "700 to 1350 nm": 3.7}, "mean_interband_ε2_from_800_to_2500_nm": 26}, "structure": {"cell": {"a": 10.644, "b": 6.06, "c": 8.643, "beta": 119.47}, "sites": [["Ba", "4i", 0.1802, 0, 0.7771], ["Pt", "4i", 0.4704, 0, 0.201], ["Si", "4g", 0, 0.2419, 0], ["Si", "4i", 0.2195, 0, 0.1883], ["Si", "8j", 0.1379, 0.2065, 0.3714]], "relaxed_in": "r²SCAN", "starting_structure": "a calculated one from the Alexandria database"}, "ground_state": {"method": "r²SCAN", "program": "dft", "energy_above_hull_meV_per_atom": 110, "magnetic_order": "none"}, "notes_on_the_results": {"notes": ["The free electrons' plasma energy is 2.59 eV (2.9 at 47° from c, 2.8 along b and 1.9 at 18° from a). The plasmon is given for light polarised in the direction in which the crystal conducts best. That polarisation's ε₁ first rises through zero at 0.47 eV, but with an ε₂ of 43 that is too damped to count as a plasmon. The lowest zero that is sharp, or has little loss, is the plasmon at 13.57 eV.", "Up to 8 eV, the mean ε₂ of the transitions between bands has a local peak of 30 at 1.1 eV. For light polarised in the direction in which the crystal conducts best, the ε₂ of the transitions between bands is already over 1 at 0.3 eV, the lowest energy that is looked at, so no onset is given. A clear window, in which it stays under 1 just above the plasmon, is looked for only where the plasmon lies under 5 eV.", "At 633 nm, by axis, ε is −0.23 + 25i nearly perpendicular to the ab plane, 5.0 + 28i along b and 15 + 18i at 4° from a. Depending on the polarisation, the reflectance runs from 47 to 57%, a contrast of 11 points by the unrounded values.", "The absorption of a small sphere of it in water has no strong, clear peak between 0.5 and 5 eV, but rises to 57 μm² per μm³ by 5 eV. The sphere's plasmon needs ε₁ near −3.5 and a small ε₂.", "From 1.90 eV to 4.71 eV, ε₁ is negative for one polarisation and positive for another, and that is the widest of several such stretches. But to count as hyperbolic it has to be larger in size than ε₂ in both, and no such range is 0.05 eV wide. Within that stretch it comes nearest at 3.12 eV, where ε is −4.4 + 15i at 43° from c and 4.7 + 16i at 13° from a."]}, "run_times": {"this_property": ["r²SCAN single point with independent-particle optics (12 atoms, 240 k-points, 135 bands, k·p interpolation between the k-points): 80 s on 16 vCPUs (Intel Xeon)."]}}